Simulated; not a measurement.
{"formula": "Ti4Ge(PO4)6", "space_group": "R3", "property": "orbital make-up of the electronic states", "method": {"name": "r²SCAN+U (U = 1.4 eV on Ti), with Löwdin's projections of the states", "program": "our DFT code", "known_error": "In our tests on eleven compounds of Cr to Ni, VASP's U, which acts on other orbitals than our DFT code's, gave the d states 1 to 9 points more of the valence edge, in one made the lowest empty state another band's, and moved the d states' centre up by up to 0.4 eV and the anion's p down by up to 0.6 in the five where those were compared, while another choice of orbitals often changes a share by 10 to 60% of itself."}, "notes": ["Our DFT code projects the states on free atoms' orbitals, made orthogonal by Löwdin's method, and our own script averages over energy, so counts and shares are approximate.", "A shell's centre is the mean energy of the middle 80% of its filled states, over all its element's atoms, and its marks are the means around their 10% and 90% points. Its count includes its share of the bonds, so a formally empty shell has one too.", "What a shell has below the lowest energy that is counted, as in the 2s bands of N, O and F, is left out, so its count can be short.", "Energies are from the valence-band top, and states are counted down to −12 eV, or −17 for Ge 4s. A shell may have gaps between its marks, so its centre is a mean and needn't be a level. Weight in a distant band can pull a mark far out, and the centre too.", "The U lowers the filled states of the shell that it acts on and raises the empty ones, so these figures depend on its size.", "The shares of the highest filled and the lowest empty state are means over any states that are degenerate with them. Those within 0.3 eV can differ, since a flatter band nearby can outweigh that state.", "The rest of the states lies in shells that aren't named, such as most elements' outer s, or in no orbital, as between the atoms. Most metals' empty p shells aren't projected on, so their neighbours' counts and shares take in part of that weight.", "The remaining notes are on the crystal's structure and ground state.", "In our tests on oxides, the gap in r²SCAN with a U missed measured ones by 0.5 eV on average, and was about as often too wide as too narrow."], "values": {"filled_shells": {"Ti 3d": {"electrons_per_atom": 1.9, "centre_eV": -3.88, "lower_mark_eV": -7.1, "upper_mark_eV": -1.2}, "Ge 4s": {"electrons_per_atom": 1.7, "centre_eV": -3.69, "lower_mark_eV": -9.4, "upper_mark_eV": -0.1}, "Ge 4p": {"electrons_per_atom": 1.1, "centre_eV": -2.95, "lower_mark_eV": -7.0, "upper_mark_eV": -0.1}, "P 3p": {"electrons_per_atom": 1.0, "centre_eV": -5.17, "lower_mark_eV": -6.3, "upper_mark_eV": -2.3}, "O 2p": {"electrons_per_atom": 5.0, "centre_eV": -2.92, "lower_mark_eV": -6.5, "upper_mark_eV": -0.5}}, "shares_within_0.3_eV_of_the_valence_band_top_percent": {"O 2p": 88, "Ge 4s": 7, "Ge 4p": 3, "Ti 3d": 1, "the rest": 2}, "shares_within_0.3_eV_of_the_conduction_band_bottom_percent": {"Ti 3d": 82, "O 2p": 11, "P 3p": 3, "the rest": 4}, "shares_of_the_highest_filled_state_percent": {"O 2p": 72, "Ge 4s": 18, "Ge 4p": 7, "Ti 3d": 2, "the rest": 2}, "shares_of_the_lowest_empty_state_percent": {"Ti 3d": 84, "O 2p": 8, "P 3p": 3, "the rest": 4}}, "structure": {"cell": {"a": 8.335, "c": 22.824}, "sites": [["Ti", "3a", 0, 0, 0], ["Ti", "3a", 0, 0, 0.1979], ["Ti", "3a", 0, 0, 0.4905], ["Ti", "3a", 0, 0, 0.6987], ["Ge", "3a", 0, 0, 0.8712], ["P", "9b", 0.0067, 0.2851, 0.5917], ["P", "9b", 0.0474, 0.6678, 0.7633], ["O", "9b", -0.0115, 0.8092, 0.7495], ["O", "9b", 0.0286, 0.8264, 0.0396], ["O", "9b", 0.0631, 0.2172, 0.2443], ["O", "9b", 0.0785, 0.2176, 0.5417], ["O", "9b", 0.1423, 0.4732, 0.3162], ["O", "9b", 0.1557, 0.4973, 0.5989], ["O", "9b", 0.1869, 0.7356, 0.1114], ["O", "9b", 0.1906, 0.7398, 0.8125]], "relaxed_in": "r²SCAN+U (U = 1.4 eV on Ti)", "starting_structure": "a guess, made by putting other elements into another crystal's structure, and relaxing or resizing it with learned potentials"}, "ground_state": {"method": "r²SCAN+U", "program": "our DFT code", "energy_above_hull_meV_per_atom": 0, "magnetic_order": "none"}, "run_times": {"this_property": ["Our DFT code, r²SCAN+U single point with density of states (35 atoms, 4×4×4 k-mesh, 8×8×8 k-mesh for the density of states): 1.7 min on 16 vCPUs (AMD EPYC)."]}}